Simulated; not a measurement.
{"formula": "PdPt5Te12", "space_group": "C2/m", "property": "band gap", "method": {"name": "HSE06, without phonons or spin–orbit coupling, but for the values that name the coupling", "program": "dft", "known_error": "In our tests HSE06 closed several narrow gaps, of up to 0.3 eV, and an optical one of 0.75 eV. A zero can also be false where the real crystal has a lower symmetry."}, "notes": ["The calculation keeps the crystal's symmetry, so it could miss a gap that needs orbitals or charges to order, or atoms to pair."], "structure": {"cell": {"a": 6.926, "b": 11.992, "c": 11.566, "beta": 101.45}, "sites": [["Pd", "2a", 0, 0, 0], ["Pt", "2d", 0, 0.5, 0.5], ["Pt", "4g", 0, 0.3334, 0], ["Pt", "4h", 0, 0.1666, 0.5], ["Te", "4i", 0.1271, 0, 0.3788], ["Te", "4i", 0.2943, 0, 0.8772], ["Te", "8j", 0.126, 0.3331, 0.3777], ["Te", "8j", 0.2082, 0.1676, 0.123]], "relaxed_in": "r²SCAN+rVV10", "starting_structure": "a calculated one from the Alexandria database"}, "values": {"band_gap_eV": 0.0, "band_gap_with_spin_orbit_eV": 0.0}, "ground_state": {"method": "r²SCAN+rVV10", "program": "dft", "energy_above_hull_meV_per_atom": 16, "band_gap_eV": 0.0, "band_gap_with_spin_orbit_eV": 0.0, "magnetic_order": "none"}, "notes_on_the_results": {"notes": ["When HSE06 is made self-consistent with spin–orbit coupling, there is still no gap."]}, "run_times": {"this_property": ["HSE06 single point with band energies (18 atoms, 45 k-points, bands at 16 k-points): 81 s on 32 vCPUs (Intel Xeon).", "HSE06 single point (18 atoms, 45 k-points): 72 s on 32 vCPUs (Intel Xeon).", "r²SCAN+SOC single point with band energies (18 atoms, 63 k-points, with a search for the band edges over many further k-points): 6.2 min on 16 vCPUs (Intel Xeon).", "HSE06+SOC single point with band energies (18 atoms, 45 k-points, bands at 5 k-points): 71 min on 8 vCPUs (Intel Xeon).", "r²SCAN single point (18 atoms, 24 k-points): 26 s on 4 vCPUs (Intel Xeon).", "r²SCAN single point (18 atoms, 196 k-points): 15 s on 16 vCPUs (AMD EPYC).", "r²SCAN single point with band energies (18 atoms, 135 k-points, bands at 170 k-points): 71 s on 16 vCPUs (Intel Xeon).", "Together these used 13 vCPU-hours."]}}